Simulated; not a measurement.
{"subject": "A step of wet etching: the Si–O bond of SiH(OH)₂–OSiH₃, attacked in water by H₃PO₄, with 3 further water molecules", "context": "The cluster is a free molecule that stands for one site of hydrogen silsesquioxane, with no lattice to hold it. The etchant is met in hot phosphoric acid. Clusters and etchants are crossed systematically, so this needn't be a workable etch, and one step's rate isn't a film's etch rate.", "cluster_smiles": "O[SiH:1](O)[O:2][SiH3]", "etchant_smiles": "[OH:3]P(O)(O)=O", "numbered_atoms": "1 is the centre, 2 leaves it, and 3 or an atom like it attacks. Protons on N, O, S and halogens are free to move, so the names are of the starting forms.", "total_charge": 0, "method": {"search": "A learned potential (OrbMol-v2), with a correction for the solvent that we fitted to DFT, searched at random for the complexes, intermediates and saddles, with protons passing directly or by way of the other molecules. It kept only paths on which the named etchant breaks the named bond, though a water may bind the centre too, and which leave the cluster's other bonds whole. So an attack by another of the molecules, on another bond or on a capping group may be faster. Most of that search ran on a quicker network that we taught to copy the potential, which then refined the lowest. All structures are closed shells, so no path by way of radicals, or of the solid's own electrons and holes, was searched.", "structures_and_vibrations": "B3LYP-D4 in PySCF, in a C-PCM continuum of water with SMD's radii (but at least 2 Å for metals), then converged the lowest candidates, followed each saddle downhill to both its ends by relaxations in short steps, and gave the vibrations, by differences of its forces. Its basis is def2-SVP on H to F, and def2-TZVP on heavier atoms without the main groups' f functions, with diffuse functions on N, chalcogens and halogens. Every structure, vibration and energy here is from DFT or beyond. ", "energies": "Final energies are single points by PySCF, in the def2-TZVPD basis with density fitting, in SMD's continuum of water at 25 °C, with SMD18's radii for Br and I and at least 2 Å for each metal. Elements past Kr have def2's scalar-relativistic core potentials, and there is no other relativity, no spin–orbit coupling and no counterpoise correction. The second continuum is C-PCM, with 1.2 times the van der Waals radii (1.32 Å for H, and at least 2.4 Å for metals) and no surface tensions. The values in a vacuum are on the same structures. There most ions with two or more negative charges don't bind their last electrons, which only the basis holds in. CCSD(T) is a composite estimate of its basis limit in a vacuum, with ωB97M-V's solvation energy added: Hartree–Fock in quadruple zeta, MP2's correlation extrapolated from triple and quadruple zeta (both by PySCF), and Psi4's DLPNO-CCSD(T) less its local MP2 in triple zeta, with its normal cut-offs, but for a tight one on pairs and looser ones on triples. The bases are jun-cc-pV(n+d)Z for H, B to F and Al to Cl, cc-pwCVnZ for the d block, and aug-cc-pwCVnZ less its highest diffuse shell for the heavier p block, with core potentials from Cu on. The d block's outer cores and the heavier p block's d shells are correlated, and other cores are frozen. On 14 small reactions of ours, the local approximation was 0.014 eV (0.6% of their mean size) from canonical CCSD(T) on average, and at most 0.04 eV (3%), and bound every complex a little too weakly.", "charges_and_bond_orders": "Charges, Wiberg's bond orders (both in intrinsic atomic orbitals) and frontier levels are ωB97M-V's in SMD. Atoms are numbered by their lines in that point's own structure, and angles are in degrees.", "free_energies": "A free energy adds to each method's energy the zero-point and thermal terms of a rigid rotor and harmonic oscillator, with Grimme's free-rotor entropy for soft modes, at 1 mol/L. Each state is the lowest arrangement that was found for it, with no symmetry number or entropy of conformers, so values are for one bond. Changes of conformer and of hydrogen bonds, the moves of protons away from an intermediate's centre or within the reactants' and products' complexes, and a metal's uptake of water are all taken to be fast.", "barriers_and_rates": "The barrier is the largest rise in free energy along the path, from the separate reactants, their complex, or any intermediate that is reached before that rise's top. B3LYP-D4, with estimated thermal terms, judges which minima off the path are so reached. But where such a minimum seemed deep enough to raise the barrier, and its way in lay within about 30 kJ/mol of that top, ωB97M-V at 25 °C settles it for all methods. Every method's barrier is along the path that is lowest by ωB97M-V, which needn't be its own lowest. Rates are Eyring's, with no tunnelling or recrossing. The continuum is that of pure water at 25 °C at every temperature, which is a rough stand-in for a hot or concentrated bath, and its own entropy is counted in the energy. Bringing molecules together costs a gas's entropy here, so a barrier from the separate reactants probably grows too fast with temperature, by roughly 15 kJ/mol in 100 K, and these rates give no reliable activation energy."}, "known_errors": "These calculations missed their check against measurements, in every method. On 31 measured rates of molecules in water, ωB97M-V's barriers are 13 kJ/mol (17%) off on average, which is over a hundredfold in rate. It orders 49 of 53 clearly different pairs of molecules' rates rightly, but its differences are about as far off as the measured ones are large. Against 19 etch rates of Si, Ge and their compounds, each taken as one site's barrier, it's 27 kJ/mol (30%) off, and orders only 16 of 21 clear pairs rightly, so it doesn't predict selectivities. Its 22 activation energies are 30 kJ/mol (51%) too low on average. No molecule tested an oxidation, fluoride's attack on Si, or any bond of Si or Ge but Si–O, and nothing tested HfO₂, ZrO₂, a low-k film or any III–V compound but AlN. For Si–O bonds, ωB97M-V's barriers are 13 kJ/mol (19%) too high on average for four methylsiloxanes with H₃O⁺ and OH⁻, but 30 (30%) too low against six etch rates of silica. In our own tests, three new searches in place of the one, with an earlier and less thorough way of following them up, moved 102 barriers by 4 kJ/mol (6%) on average, 13 of them by over 10, and by at most 26. Converging and vibrating the structures again in a triple-zeta basis on every atom moved 21 smaller cases' barriers by 1.2 kJ/mol (1.4%) on average, and by at most 4. The forces leave out the grid's response. Adding it, on a finer grid, moved 34 structures' free energies by 0.3 kJ/mol on average (0.4% of a typical barrier), and by at most 3.", "separate_reactants": {"about": "The zero of every level is the cluster alone at 1 mol/L, and the etchant together with its waters at 1 mol/L, each in the continuum.", "cluster": {"centre": "Si2", "centre's_charge": 1.71, "centre's_neighbours": [{"atoms": "Si2–O4", "group": "O(Si), which leaves", "length_ang": 1.625, "bond_order": 0.73, "charge": -1.02, "hydrogen_bonds_accepted": 0}, {"atoms": "Si2–O1", "group": "OH", "length_ang": 1.64, "bond_order": 0.77, "charge": -0.91, "hydrogen_bonds_accepted": 0, "angle_from_the_leaving_atom": 112}, {"atoms": "Si2–O3", "group": "OH", "length_ang": 1.645, "bond_order": 0.74, "charge": -0.92, "hydrogen_bonds_accepted": 0, "angle_from_the_leaving_atom": 105}, {"atoms": "Si2–H7", "group": "H", "length_ang": 1.468, "bond_order": 0.84, "charge": -0.21, "angle_from_the_leaving_atom": 110}], "highest_filled_eV": -11.179, "lowest_empty_eV": 0.828}, "etchant_with_its_waters": {"molecules": "H₃PO₄ + 3 H₂O", "highest_filled_eV": -11.023, "imaginary_modes_counted_as_real_per_cm": ["14i"]}}, "mechanism": "associative: the centre takes a new group, and the bond breaks afterwards", "lowest_path_found": [{"point": "the reactants' complex", "molecules": "Si₂H₆O₃ + H₃PO₄ + 3 H₂O", "free_energy_at_25_C_kJ_per_mol": {"ωB97M-V": 19.5, "PBE0-D3(BJ)": 11.4, "r²SCAN-D4": 10.4, "LC-ωPBE-D3(BJ)": 18.7, "ωB97M-V in C-PCM": 12.1}, "energy_without_thermal_terms_by_ωB97M-V_kJ_per_mol": -47.3, "centre": "Si2", "centre's_charge": 1.69, "centre's_neighbours": [{"atoms": "Si2–O4", "group": "O(Si), which leaves", "length_ang": 1.624, "bond_order": 0.73, "charge": -1.02, "hydrogen_bonds_accepted": 0}, {"atoms": "Si2–O1", "group": "OH", "length_ang": 1.653, "bond_order": 0.7, "charge": -0.89, "hydrogen_bonds_accepted": 1, "angle_from_the_leaving_atom": 104}, {"atoms": "Si2–O3", "group": "OH", "length_ang": 1.628, "bond_order": 0.81, "charge": -0.93, "hydrogen_bonds_accepted": 0, "angle_from_the_leaving_atom": 114}, {"atoms": "Si2–H15", "group": "H", "length_ang": 1.469, "bond_order": 0.85, "charge": -0.21, "angle_from_the_leaving_atom": 109}]}, {"point": "saddle 1", "what": "Between the two ends of its descents, Si2–O10 forms.", "unstable_mode_per_cm": "119i", "that_mode_mostly_changes": ["Si2–O10"], "free_energy_at_25_C_kJ_per_mol": {"ωB97M-V": 53.9, "PBE0-D3(BJ)": 52.0, "r²SCAN-D4": 47.9, "LC-ωPBE-D3(BJ)": 54.7, "ωB97M-V in C-PCM": 47.2}, "energy_without_thermal_terms_by_ωB97M-V_kJ_per_mol": -20.0, "centre": "Si2", "centre's_charge": 1.65, "centre's_neighbours": [{"atoms": "Si2–O4", "group": "O(Si), which leaves", "length_ang": 1.637, "bond_order": 0.73, "charge": -1.02, "hydrogen_bonds_accepted": 0}, {"atoms": "Si2–O1", "group": "OH", "length_ang": 1.67, "bond_order": 0.71, "charge": -0.87, "hydrogen_bonds_accepted": 1, "angle_from_the_leaving_atom": 118}, {"atoms": "Si2–O3", "group": "OH", "length_ang": 1.687, "bond_order": 0.66, "charge": -0.85, "hydrogen_bonds_accepted": 2, "angle_from_the_leaving_atom": 116}, {"atoms": "Si2–O10", "group": "O(P)", "length_ang": 2.215, "bond_order": 0.23, "charge": -0.99, "hydrogen_bonds_accepted": 0, "angle_from_the_leaving_atom": 81}, {"atoms": "Si2–H15", "group": "H", "length_ang": 1.489, "bond_order": 0.82, "charge": -0.25, "angle_from_the_leaving_atom": 100}]}, {"point": "intermediate 1", "what": "an adduct", "molecules": "Si₂H₉PO₇ + 3 H₂O", "free_energy_at_25_C_kJ_per_mol": {"ωB97M-V": 48.5, "PBE0-D3(BJ)": 42.6, "r²SCAN-D4": 38.8, "LC-ωPBE-D3(BJ)": 45.9, "ωB97M-V in C-PCM": 41.1}, "energy_without_thermal_terms_by_ωB97M-V_kJ_per_mol": -23.0, "centre": "Si2", "centre's_charge": 1.63, "centre's_neighbours": [{"atoms": "Si2–O4", "group": "O(Si), which leaves", "length_ang": 1.661, "bond_order": 0.69, "charge": -1.02, "hydrogen_bonds_accepted": 0}, {"atoms": "Si2–O1", "group": "OH", "length_ang": 1.69, "bond_order": 0.68, "charge": -0.87, "hydrogen_bonds_accepted": 1, "angle_from_the_leaving_atom": 120}, {"atoms": "Si2–O3", "group": "OH", "length_ang": 1.712, "bond_order": 0.63, "charge": -0.85, "hydrogen_bonds_accepted": 2, "angle_from_the_leaving_atom": 118}, {"atoms": "Si2–O10", "group": "O(P)", "length_ang": 1.922, "bond_order": 0.38, "charge": -0.96, "hydrogen_bonds_accepted": 0, "angle_from_the_leaving_atom": 87}, {"atoms": "Si2–H15", "group": "H", "length_ang": 1.505, "bond_order": 0.79, "charge": -0.28, "angle_from_the_leaving_atom": 95}]}, {"point": "saddle 2", "what": "Between the two ends of its descents, H25 moves from O12 to O4.", "unstable_mode_per_cm": "470i", "that_mode_mostly_changes": ["O4–H25", "O12–H25"], "free_energy_at_25_C_kJ_per_mol": {"ωB97M-V": 71.2, "PBE0-D3(BJ)": 62.0, "r²SCAN-D4": 57.5, "LC-ωPBE-D3(BJ)": 65.7, "ωB97M-V in C-PCM": 68.1}, "energy_without_thermal_terms_by_ωB97M-V_kJ_per_mol": 7.5, "centre": "Si2", "centre's_charge": 1.62, "centre's_neighbours": [{"atoms": "Si2–O4", "group": "O(Si), which leaves", "length_ang": 1.849, "bond_order": 0.44, "charge": -0.93, "hydrogen_bonds_accepted": 1}, {"atoms": "Si2–O1", "group": "OH", "length_ang": 1.774, "bond_order": 0.57, "charge": -0.89, "hydrogen_bonds_accepted": 1, "angle_from_the_leaving_atom": 179}, {"atoms": "Si2–O3", "group": "OH", "length_ang": 1.679, "bond_order": 0.69, "charge": -0.87, "hydrogen_bonds_accepted": 1, "angle_from_the_leaving_atom": 87}, {"atoms": "Si2–O10", "group": "O(P)", "length_ang": 1.703, "bond_order": 0.6, "charge": -0.98, "hydrogen_bonds_accepted": 0, "angle_from_the_leaving_atom": 86}, {"atoms": "Si2–H15", "group": "H", "length_ang": 1.475, "bond_order": 0.83, "charge": -0.22, "angle_from_the_leaving_atom": 88}], "other_changing_bonds": [{"atoms": "O4–H25", "length_ang": 1.252, "bond_order": 0.37}, {"atoms": "O12–H25", "length_ang": 1.167, "bond_order": 0.46}], "other_imaginary_modes_counted_as_real_per_cm": ["8i"]}, {"point": "intermediate 2", "what": "an adduct", "molecules": "Si₂H₉PO₇ + 3 H₂O", "free_energy_at_25_C_kJ_per_mol": {"ωB97M-V": 68.6, "PBE0-D3(BJ)": 64.1, "r²SCAN-D4": 62.6, "LC-ωPBE-D3(BJ)": 66.2, "ωB97M-V in C-PCM": 61.7}, "energy_without_thermal_terms_by_ωB97M-V_kJ_per_mol": 0.4, "centre": "Si2", "centre's_charge": 1.63, "centre's_neighbours": [{"atoms": "Si2–O4", "group": "OH(Si), which leaves", "length_ang": 1.971, "bond_order": 0.35, "charge": -0.85, "hydrogen_bonds_accepted": 0}, {"atoms": "Si2–O1", "group": "OH", "length_ang": 1.738, "bond_order": 0.61, "charge": -0.89, "hydrogen_bonds_accepted": 1, "angle_from_the_leaving_atom": 178}, {"atoms": "Si2–O3", "group": "OH", "length_ang": 1.669, "bond_order": 0.7, "charge": -0.87, "hydrogen_bonds_accepted": 1, "angle_from_the_leaving_atom": 83}, {"atoms": "Si2–O10", "group": "O(P)", "length_ang": 1.69, "bond_order": 0.62, "charge": -0.97, "hydrogen_bonds_accepted": 0, "angle_from_the_leaving_atom": 84}, {"atoms": "Si2–H15", "group": "H", "length_ang": 1.468, "bond_order": 0.84, "charge": -0.2, "angle_from_the_leaving_atom": 85}]}, {"point": "saddle 3", "what": "Between the two ends of its descents, Si2–O4 breaks.", "unstable_mode_per_cm": "89i", "that_mode_mostly_changes": ["Si2–O4"], "free_energy_at_25_C_kJ_per_mol": {"ωB97M-V": 68.9, "PBE0-D3(BJ)": 67.2, "r²SCAN-D4": 66.6, "LC-ωPBE-D3(BJ)": 70.2, "ωB97M-V in C-PCM": 63.0}, "energy_without_thermal_terms_by_ωB97M-V_kJ_per_mol": 3.9, "centre": "Si2", "centre's_charge": 1.65, "centre's_neighbours": [{"atoms": "Si2–O4", "group": "OH(Si), which leaves", "length_ang": 2.354, "bond_order": 0.18, "charge": -0.88, "hydrogen_bonds_accepted": 0}, {"atoms": "Si2–O1", "group": "OH", "length_ang": 1.687, "bond_order": 0.67, "charge": -0.89, "hydrogen_bonds_accepted": 1, "angle_from_the_leaving_atom": 179}, {"atoms": "Si2–O3", "group": "OH", "length_ang": 1.651, "bond_order": 0.73, "charge": -0.87, "hydrogen_bonds_accepted": 1, "angle_from_the_leaving_atom": 80}, {"atoms": "Si2–O10", "group": "O(P)", "length_ang": 1.67, "bond_order": 0.65, "charge": -0.97, "hydrogen_bonds_accepted": 0, "angle_from_the_leaving_atom": 80}, {"atoms": "Si2–H15", "group": "H", "length_ang": 1.457, "bond_order": 0.86, "charge": -0.18, "angle_from_the_leaving_atom": 75}]}, {"point": "the products' complex", "molecules": "SiH₅PO₆ + SiH₄O + 3 H₂O", "free_energy_at_25_C_kJ_per_mol": {"ωB97M-V": 29.9, "PBE0-D3(BJ)": 20.9, "r²SCAN-D4": 20.2, "LC-ωPBE-D3(BJ)": 28.5, "ωB97M-V in C-PCM": 28.2}, "energy_without_thermal_terms_by_ωB97M-V_kJ_per_mol": -38.5, "centre": "Si2", "centre's_charge": 1.69, "centre's_neighbours": [{"atoms": "Si2–O4", "group": "OH(Si), which leaves", "length_ang": 3.499, "bond_order": 0, "charge": -0.9, "hydrogen_bonds_accepted": 1}, {"atoms": "Si2–O1", "group": "OH", "length_ang": 1.647, "bond_order": 0.73, "charge": -0.88, "hydrogen_bonds_accepted": 1}, {"atoms": "Si2–O3", "group": "OH", "length_ang": 1.625, "bond_order": 0.81, "charge": -0.91, "hydrogen_bonds_accepted": 0}, {"atoms": "Si2–O10", "group": "O(P)", "length_ang": 1.655, "bond_order": 0.67, "charge": -0.97, "hydrogen_bonds_accepted": 0}, {"atoms": "Si2–H15", "group": "H", "length_ang": 1.463, "bond_order": 0.86, "charge": -0.19}]}], "barrier": {"at_25_C_kJ_per_mol": {"ωB97M-V": 71.2, "PBE0-D3(BJ)": 67.2, "r²SCAN-D4": 66.6, "LC-ωPBE-D3(BJ)": 70.2, "ωB97M-V in C-PCM": 68.1}, "range_over_the_methods_kJ_per_mol": 4.6, "that_range_as_percent_of_ωB97M-V's_barrier": 6, "by_ωB97M-V_it_runs": "from the separate reactants to saddle 2", "its_parts_by_ωB97M-V_kJ_per_mol": {"energy_in_a_vacuum": -74.2, "the_continuum": 81.7, "zero_point_energy": 3.6, "thermal_enthalpy": -6.1, "minus_T_times_entropy": 66.2}, "the_same_rise_by_the_structures'_B3LYP-D4_kJ_per_mol": 69.9}, "rates": [{"celsius": 25, "barrier_by_ωB97M-V_kJ_per_mol": 71.2, "log10_of_the_rate_per_second_with_1_mol_per_L_of_etchant": {"ωB97M-V": 0.3, "PBE0-D3(BJ)": 1.0, "r²SCAN-D4": 1.1, "LC-ωPBE-D3(BJ)": 0.5, "ωB97M-V in C-PCM": 0.9}, "log10_of_the_dilute_rate_constant_from_the_separate_reactants_by_ωB97M-V_L_per_mol_s": 0.3}, {"celsius": 80, "barrier_by_ωB97M-V_kJ_per_mol": 83.1, "log10_of_the_rate_per_second_with_1_mol_per_L_of_etchant": {"ωB97M-V": 0.6, "PBE0-D3(BJ)": 1.3, "r²SCAN-D4": 1.4, "LC-ωPBE-D3(BJ)": 0.9, "ωB97M-V in C-PCM": 1.0}}, {"celsius": 160, "barrier_by_ωB97M-V_kJ_per_mol": 100.3, "log10_of_the_rate_per_second_with_1_mol_per_L_of_etchant": {"ωB97M-V": 0.9, "PBE0-D3(BJ)": 1.7, "r²SCAN-D4": 1.7, "LC-ωPBE-D3(BJ)": 1.3, "ωB97M-V in C-PCM": 1.2}}], "another_path": {"mechanism": "associative: the centre takes a new group, and the bond breaks afterwards", "points": ["the reactants' complex", "saddle 1", "intermediate 1", {"point": "saddle 4", "what": "Between the two ends of its descents, H24 moves from O11 to O1.", "unstable_mode_per_cm": "582i", "that_mode_mostly_changes": ["O11–H24", "O1–H24"], "free_energy_at_25_C_kJ_per_mol": {"ωB97M-V": 62.5, "PBE0-D3(BJ)": 54.8, "r²SCAN-D4": 49.2, "LC-ωPBE-D3(BJ)": 57.4, "ωB97M-V in C-PCM": 65.0}, "energy_without_thermal_terms_by_ωB97M-V_kJ_per_mol": -8.4, "centre": "Si2", "centre's_charge": 1.63, "centre's_neighbours": [{"atoms": "Si2–O4", "group": "O(Si), which leaves", "length_ang": 1.665, "bond_order": 0.68, "charge": -1.03, "hydrogen_bonds_accepted": 0}, {"atoms": "Si2–O1", "group": "OH₂", "length_ang": 1.767, "bond_order": 0.56, "charge": -0.75, "hydrogen_bonds_accepted": 0, "angle_from_the_leaving_atom": 115}, {"atoms": "Si2–O3", "group": "OH", "length_ang": 1.71, "bond_order": 0.65, "charge": -0.85, "hydrogen_bonds_accepted": 2, "angle_from_the_leaving_atom": 116}, {"atoms": "Si2–O10", "group": "O(P)", "length_ang": 1.782, "bond_order": 0.48, "charge": -0.98, "hydrogen_bonds_accepted": 0, "angle_from_the_leaving_atom": 91}, {"atoms": "Si2–H15", "group": "H", "length_ang": 1.503, "bond_order": 0.79, "charge": -0.27, "angle_from_the_leaving_atom": 96}], "other_changing_bonds": [{"atoms": "O1–H24", "length_ang": 1.2, "bond_order": 0.42}, {"atoms": "O11–H24", "length_ang": 1.222, "bond_order": 0.41}]}, {"point": "intermediate 3", "what": "an adduct", "molecules": "Si₂H₉PO₇ + 3 H₂O", "free_energy_at_25_C_kJ_per_mol": {"ωB97M-V": 50.4, "PBE0-D3(BJ)": 47.1, "r²SCAN-D4": 45.9, "LC-ωPBE-D3(BJ)": 48.8, "ωB97M-V in C-PCM": 44.0}, "energy_without_thermal_terms_by_ωB97M-V_kJ_per_mol": -21.0, "centre": "Si2", "centre's_charge": 1.63, "centre's_neighbours": [{"atoms": "Si2–O4", "group": "O(Si), which leaves", "length_ang": 1.717, "bond_order": 0.59, "charge": -1.02, "hydrogen_bonds_accepted": 1}, {"atoms": "Si2–O1", "group": "OH", "length_ang": 1.664, "bond_order": 0.72, "charge": -0.87, "hydrogen_bonds_accepted": 1, "angle_from_the_leaving_atom": 95}, {"atoms": "Si2–O3", "group": "OH₂", "length_ang": 2.036, "bond_order": 0.34, "charge": -0.71, "hydrogen_bonds_accepted": 0, "angle_from_the_leaving_atom": 179}, {"atoms": "Si2–O10", "group": "O(P)", "length_ang": 1.684, "bond_order": 0.63, "charge": -0.97, "hydrogen_bonds_accepted": 0, "angle_from_the_leaving_atom": 95}, {"atoms": "Si2–H15", "group": "H", "length_ang": 1.466, "bond_order": 0.84, "charge": -0.2, "angle_from_the_leaving_atom": 98}]}, {"point": "saddle 5", "what": "Between the two ends of its descents, Si2–O4 breaks, H22 moves from O9 to O4 and H28 moves from O3 to O13.", "unstable_mode_per_cm": "776i", "that_mode_mostly_changes": ["O4–H22", "O9–H22"], "free_energy_at_25_C_kJ_per_mol": {"ωB97M-V": 74.9, "PBE0-D3(BJ)": 63.4, "r²SCAN-D4": 58.3, "LC-ωPBE-D3(BJ)": 69.2, "ωB97M-V in C-PCM": 76.9}, "energy_without_thermal_terms_by_ωB97M-V_kJ_per_mol": 11.9, "centre": "Si2", "centre's_charge": 1.64, "centre's_neighbours": [{"atoms": "Si2–O4", "group": "O(Si), which leaves", "length_ang": 1.988, "bond_order": 0.37, "charge": -0.94, "hydrogen_bonds_accepted": 1}, {"atoms": "Si2–O1", "group": "OH", "length_ang": 1.661, "bond_order": 0.74, "charge": -0.91, "hydrogen_bonds_accepted": 0, "angle_from_the_leaving_atom": 89}, {"atoms": "Si2–O3", "group": "OH", "length_ang": 1.74, "bond_order": 0.57, "charge": -0.86, "hydrogen_bonds_accepted": 1, "angle_from_the_leaving_atom": 175}, {"atoms": "Si2–O10", "group": "O(P)", "length_ang": 1.682, "bond_order": 0.63, "charge": -0.98, "hydrogen_bonds_accepted": 0, "angle_from_the_leaving_atom": 87}, {"atoms": "Si2–H15", "group": "H", "length_ang": 1.474, "bond_order": 0.81, "charge": -0.23, "angle_from_the_leaving_atom": 85}], "other_changing_bonds": [{"atoms": "O3–H28", "length_ang": 1.473, "bond_order": 0.21}, {"atoms": "O4–H22", "length_ang": 1.213, "bond_order": 0.41}, {"atoms": "O9–H22", "length_ang": 1.205, "bond_order": 0.42}, {"atoms": "O13–H28", "length_ang": 1.045, "bond_order": 0.61}]}, "the products' complex"], "barrier_at_25_C_kJ_per_mol": {"ωB97M-V": 74.9, "PBE0-D3(BJ)": 63.4, "r²SCAN-D4": 58.3, "LC-ωPBE-D3(BJ)": 69.2, "ωB97M-V in C-PCM": 76.9}}, "a_third_path": {"mechanism": "associative: the centre takes a new group, and the bond breaks afterwards", "points": ["the reactants' complex", "saddle 1", "intermediate 1", {"point": "saddle 6", "what": "Between the two ends of its descents, Si2–O4 breaks and H22 moves from O9 to O4.", "unstable_mode_per_cm": "700i", "that_mode_mostly_changes": ["O4–H22", "O9–H22"], "free_energy_at_25_C_kJ_per_mol": {"ωB97M-V": 78.4, "PBE0-D3(BJ)": 63.9, "r²SCAN-D4": 59.7, "LC-ωPBE-D3(BJ)": 71.1, "ωB97M-V in C-PCM": 73.9}, "energy_without_thermal_terms_by_ωB97M-V_kJ_per_mol": 11.8, "centre": "Si2", "centre's_charge": 1.64, "centre's_neighbours": [{"atoms": "Si2–O4", "group": "O(Si), which leaves", "length_ang": 1.958, "bond_order": 0.39, "charge": -0.94, "hydrogen_bonds_accepted": 1}, {"atoms": "Si2–O1", "group": "OH", "length_ang": 1.677, "bond_order": 0.7, "charge": -0.87, "hydrogen_bonds_accepted": 1, "angle_from_the_leaving_atom": 88}, {"atoms": "Si2–O3", "group": "OH", "length_ang": 1.722, "bond_order": 0.6, "charge": -0.89, "hydrogen_bonds_accepted": 1, "angle_from_the_leaving_atom": 177}, {"atoms": "Si2–O10", "group": "O(P)", "length_ang": 1.694, "bond_order": 0.62, "charge": -0.97, "hydrogen_bonds_accepted": 0, "angle_from_the_leaving_atom": 87}, {"atoms": "Si2–H15", "group": "H", "length_ang": 1.478, "bond_order": 0.81, "charge": -0.23, "angle_from_the_leaving_atom": 85}], "other_changing_bonds": [{"atoms": "O4–H22", "length_ang": 1.224, "bond_order": 0.39}, {"atoms": "O9–H22", "length_ang": 1.185, "bond_order": 0.43}]}, "the products' complex"], "barrier_at_25_C_kJ_per_mol": {"ωB97M-V": 78.4, "PBE0-D3(BJ)": 63.9, "r²SCAN-D4": 59.7, "LC-ωPBE-D3(BJ)": 71.1, "ωB97M-V in C-PCM": 73.9}}, "net_reaction": {"about": "That bond's reaction with the neutral reagent, between separate molecules in the continuum with no explicit water, each at 1 mol/L but for water, which is pure. Against eight measured equilibria, ωB97M-V's net reactions are 28 kJ/mol (109%) too favourable for the four in which HF replaces a borate's OH, and 6 (47%) off on average for the rest.", "smiles": "O=P(O)(O)O + O[SiH](O)O[SiH3] >> O=P(O)(O)O[SiH](O)O + O[SiH3]", "free_energy_at_25_C_kJ_per_mol": {"ωB97M-V": 11.7, "PBE0-D3(BJ)": 11.8, "r²SCAN-D4": 12.4, "LC-ωPBE-D3(BJ)": 11.7, "CCSD(T)": 12.0, "ωB97M-V in C-PCM": 10.7}, "energy_without_thermal_terms_by_ωB97M-V_kJ_per_mol": 6.5}, "starts_in_the_search": 10003, "series": ["Si–OSiH₃, with OH or H on the centre, in which what changes is the number of H groups on the centre", "SiH(OH)₂–OSiH₃ with each etchant"], "structures_ang": {"the separate cluster": ["O -1.277 1.884 0.457", "Si -0.528 0.517 0.965", "O -1.491 -0.809 0.823", "O 0.790 0.180 0.076", "Si 1.501 -0.727 -1.105", "H -1.636 1.933 -0.444", "H -0.141 0.790 2.353", "H -2.372 -0.798 1.228", "H 2.922 -0.323 -1.189", "H 0.829 -0.480 -2.403", "H 1.403 -2.166 -0.761"], "the reactants' complex": ["O -0.067 -0.553 -1.725", "Si 1.128 0.561 -1.972", "O 2.376 0.335 -0.950", "O 0.388 1.995 -1.784", "Si -0.032 3.365 -0.977", "O -1.852 -1.303 1.715", "P -1.959 0.149 1.143", "O -2.208 0.076 -0.404", "O -3.385 0.662 1.602", "O -0.827 1.027 1.542", "O 1.685 0.096 1.625", "O 0.572 -3.086 -1.099", "O 0.453 -2.367 1.592", "H 0.177 -1.501 -1.548", "H 1.669 0.468 -3.335", "H 2.192 0.265 0.027", "H -1.475 3.326 -0.651", "H 0.770 3.500 0.261", "H 0.238 4.521 -1.866", "H -0.912 -1.745 1.675", "H -1.390 -0.172 -0.946", "H -3.484 0.790 2.561", "H 0.788 0.521 1.672", "H 2.218 0.489 2.332", "H 1.423 -3.403 -1.444", "H -0.079 -3.754 -1.371", "H 1.043 -1.580 1.660", "H 0.549 -2.682 0.665"], "saddle 1": ["O 0.395 -1.100 2.462", "Si -0.249 -1.628 1.014", "O -1.655 -0.879 0.458", "O 0.773 -2.178 -0.140", "Si 1.927 -1.632 -1.190", "O 0.534 2.468 -1.044", "P 0.122 1.725 0.254", "O 0.683 2.663 1.367", "O -1.458 1.746 0.345", "O 0.602 0.310 0.360", "O 0.820 1.361 3.569", "O -1.849 -0.615 -2.369", "O -0.412 1.514 -3.190", "H 0.270 -1.745 3.176", "H -0.845 -2.915 1.468", "H -2.466 -1.366 0.680", "H 1.365 -0.738 -2.225", "H 2.453 -2.848 -1.860", "H 3.046 -0.969 -0.483", "H -1.502 -1.444 -2.733", "H 0.734 2.210 2.289", "H -1.792 0.808 0.414", "H 0.652 0.450 3.217", "H 0.080 1.548 4.167", "H -0.926 0.703 -2.921", "H -1.765 -0.713 -1.397", "H 0.160 2.075 -1.932", "H 0.307 1.187 -3.753"], "intermediate 1": ["O 0.391 -1.040 2.495", "Si -0.197 -1.463 0.968", "O -1.691 -0.841 0.411", "O 0.825 -2.142 -0.151", "Si 1.969 -1.618 -1.217", "O 0.568 2.348 -1.022", "P 0.088 1.683 0.284", "O 0.685 2.586 1.392", "O -1.484 1.748 0.353", "O 0.511 0.236 0.414", "O 0.851 1.371 3.603", "O -1.913 -0.590 -2.391", "O -0.383 1.471 -3.166", "H 0.216 -1.728 3.155", "H -0.793 -2.769 1.422", "H -2.450 -1.399 0.642", "H 1.393 -0.744 -2.265", "H 2.520 -2.833 -1.867", "H 3.076 -0.908 -0.532", "H -1.613 -1.434 -2.761", "H 0.740 2.147 2.335", "H -1.850 0.815 0.394", "H 0.672 0.449 3.273", "H 0.119 1.580 4.205", "H -0.936 0.677 -2.916", "H -1.829 -0.697 -1.418", "H 0.177 1.975 -1.927", "H 0.338 1.121 -3.714"], "saddle 2": ["O -2.235 -0.978 -1.235", "Si -0.488 -0.874 -0.945", "O -0.258 0.088 -2.301", "O 1.334 -0.754 -0.655", "Si 2.526 -0.094 -1.613", "O -1.285 2.424 0.902", "P -1.701 0.943 1.215", "O -3.085 0.671 0.514", "O -1.728 0.724 2.683", "O -0.670 0.019 0.494", "O 0.444 -0.739 3.497", "O 1.951 -1.532 1.550", "O -0.433 2.805 -1.530", "H -2.600 -1.865 -1.099", "H -0.352 -2.339 -0.839", "H -1.018 0.108 -2.902", "H 2.554 -0.739 -2.945", "H 3.804 -0.366 -0.910", "H 2.358 1.370 -1.763", "H -0.973 2.606 -0.050", "H -2.956 0.002 -0.250", "H 0.443 3.222 -1.517", "H -0.366 -0.229 3.239", "H 0.119 -1.494 4.012", "H 1.647 -1.156 0.488", "H 1.936 -2.504 1.556", "H -0.278 1.899 -1.880", "H 1.312 -1.216 2.285"], "intermediate 2": ["O -1.934 -1.073 -1.721", "Si -0.418 -1.052 -0.871", "O 0.467 -0.534 -2.187", "O 1.328 -0.987 0.040", "Si 2.870 -0.937 -0.636", "O -0.959 2.676 -0.144", "P -1.796 1.419 0.273", "O -2.881 1.172 -0.846", "O -2.376 1.614 1.623", "O -0.833 0.186 0.202", "O -0.999 0.278 3.603", "O 1.129 -1.024 2.561", "O 0.689 2.283 -2.106", "H -2.517 -1.817 -1.507", "H -0.494 -2.427 -0.362", "H 0.008 -0.618 -3.038", "H 3.004 -2.018 -1.633", "H 3.800 -1.160 0.494", "H 3.125 0.384 -1.248", "H -0.321 2.552 -0.931", "H -2.705 0.301 -1.331", "H 0.741 1.306 -2.191", "H -1.621 -0.342 4.014", "H -1.527 0.755 2.919", "H 1.243 -1.004 1.076", "H 0.322 -0.559 2.920", "H 1.584 2.562 -1.855", "H 1.069 -1.937 2.884"], "saddle 3": ["O -2.458 -1.238 -1.172", "Si -0.795 -1.153 -0.903", "O -0.287 -0.452 -2.309", "O 1.524 -1.078 -0.506", "Si 2.622 -0.071 -1.243", "O -1.034 2.470 0.309", "P -1.619 1.145 0.892", "O -3.054 0.938 0.260", "O -1.637 1.190 2.371", "O -0.741 -0.034 0.335", "O 0.315 -0.193 3.719", "O 1.792 -1.716 2.019", "O -0.482 2.390 -2.211", "H -2.919 -2.042 -0.885", "H -0.436 -2.514 -0.527", "H -0.860 -0.598 -3.080", "H 2.812 -0.518 -2.640", "H 3.907 -0.159 -0.506", "H 2.152 1.334 -1.231", "H -0.824 2.476 -0.694", "H -3.107 0.134 -0.328", "H -0.322 1.433 -2.356", "H -0.405 0.298 3.255", "H -0.141 -0.754 4.366", "H 1.665 -1.300 0.468", "H 1.256 -1.148 2.634", "H 0.373 2.816 -2.381", "H 2.703 -1.657 2.344"], "the products' complex": ["O 2.093 0.436 -1.548", "Si 2.006 0.213 0.082", "O 1.673 -1.326 0.484", "O -0.604 -1.949 -0.792", "Si -0.900 -2.328 -2.378", "O -1.088 2.455 -0.624", "P -0.764 1.483 0.548", "O -1.059 2.341 1.809", "O -1.492 0.179 0.508", "O 0.799 1.253 0.529", "O -0.652 1.081 3.991", "O 0.007 1.768 -2.830", "O -0.523 -1.320 2.713", "H 2.659 -0.141 -2.085", "H 3.218 0.626 0.788", "H 0.897 -1.737 0.018", "H -2.191 -3.047 -2.518", "H -0.945 -1.102 -3.215", "H 0.210 -3.204 -2.814", "H -0.699 2.185 -1.540", "H 0.195 1.334 4.392", "H -1.059 -1.169 -0.372", "H -0.900 1.863 2.713", "H -0.521 0.158 3.648", "H 0.784 1.258 -2.504", "H -0.533 1.122 -3.313", "H 0.367 -1.509 2.369", "H -0.980 -0.922 1.940"], "saddle 4": ["O 0.542 -1.770 -1.441", "Si -0.817 -0.691 -1.107", "O -1.866 -0.704 0.243", "O -0.967 0.600 -2.147", "Si -0.348 2.131 -2.161", "O 1.292 -0.969 1.946", "P 1.346 0.331 1.060", "O 0.854 1.547 1.931", "O 2.753 0.530 0.598", "O 0.344 0.209 -0.098", "O 2.873 -1.115 -1.468", "O -1.086 -1.657 2.699", "O -1.758 1.618 1.814", "H 0.346 -2.504 -2.046", "H -1.698 -1.626 -1.888", "H -2.712 -1.135 0.045", "H -0.757 2.896 -0.958", "H -0.904 2.800 -3.362", "H 1.131 2.123 -2.261", "H 0.380 -1.231 2.312", "H -0.158 1.644 1.934", "H 2.974 -0.469 -0.699", "H 3.444 -1.877 -1.269", "H 1.705 -1.476 -1.460", "H -1.496 -1.337 1.860", "H -1.443 -1.082 3.394", "H -2.059 2.379 1.293", "H -1.915 0.835 1.237"], "intermediate 3": ["O 1.288 -0.367 -1.579", "Si 0.782 -1.163 -0.209", "O 2.370 -0.285 0.714", "O -0.567 -1.902 -0.973", "Si -0.731 -2.763 -2.374", "O -1.718 1.559 0.050", "P -1.598 0.316 0.993", "O -1.939 0.687 2.384", "O -2.535 -0.831 0.441", "O -0.138 -0.236 0.854", "O 0.149 2.045 3.582", "O -0.798 1.319 -2.351", "O 1.999 2.140 1.590", "H 2.128 0.113 -1.523", "H 1.416 -2.386 0.293", "H 2.734 -0.803 1.450", "H -1.933 -3.618 -2.240", "H -0.904 -1.849 -3.529", "H 0.467 -3.609 -2.596", "H -1.401 1.456 -0.918", "H 1.305 2.146 2.301", "H -2.022 -1.407 -0.190", "H -0.647 1.596 3.211", "H -0.161 2.919 3.864", "H -0.016 0.730 -2.242", "H -1.396 0.840 -2.946", "H 2.228 0.660 1.063", "H 1.641 2.694 0.879"], "saddle 5": ["O 1.246 -0.474 -2.066", "Si 0.893 -1.083 -0.562", "O 2.142 -0.196 0.264", "O -0.632 -2.070 -1.367", "Si -0.643 -3.667 -1.810", "O -1.552 1.549 -0.820", "P -1.708 0.313 0.162", "O -2.265 0.703 1.489", "O -2.490 -0.738 -0.641", "O -0.254 -0.266 0.358", "O -0.281 1.281 3.250", "O 0.198 3.428 -0.016", "O 1.592 1.859 1.610", "H 0.667 -0.786 -2.776", "H 1.382 -2.414 -0.156", "H 3.062 -0.418 0.061", "H -0.577 -4.555 -0.623", "H -1.899 -3.931 -2.551", "H 0.527 -3.938 -2.680", "H -0.950 2.276 -0.499", "H 1.133 2.493 0.981", "H -1.658 -1.489 -1.083", "H -1.049 1.041 2.667", "H -0.102 0.491 3.784", "H 0.685 3.797 -0.772", "H -0.192 4.195 0.438", "H 0.871 1.586 2.301", "H 1.853 1.012 1.057"], "saddle 6": ["O 0.766 -1.516 0.823", "Si 0.934 -0.574 -0.554", "O 2.070 0.516 0.145", "O -0.391 -1.734 -1.409", "Si -0.092 -2.896 -2.554", "O -1.962 1.943 -1.977", "P -1.733 0.924 -0.778", "O -2.248 1.594 0.452", "O -2.371 -0.430 -1.124", "O -0.183 0.688 -0.714", "O -0.675 1.976 2.435", "O 0.008 -0.376 3.184", "O 1.498 2.786 1.390", "H 0.163 -2.267 0.719", "H 1.818 -0.990 -1.663", "H 2.968 0.169 0.245", "H -1.360 -3.618 -2.808", "H 0.393 -2.288 -3.819", "H 0.936 -3.835 -2.045", "H -1.732 1.599 -2.858", "H -0.413 1.041 2.776", "H -1.485 -1.194 -1.311", "H 0.188 2.371 2.020", "H -1.328 1.834 1.659", "H 0.351 -0.808 2.361", "H 0.757 -0.358 3.801", "H 1.366 3.478 0.723", "H 1.758 1.964 0.882"]}, "run_times": ["search by a learned potential (OrbMol-v2) plus a model of solvation (28 atoms): 717 s on 32 vCPUs (AMD EPYC).", "convergence of saddles, with the descents to their ends, by B3LYP-D4 in C-PCM water, in PySCF, 6 runs (28 atoms): 603 to 891 s each on 16 vCPUs (AMD EPYC, Intel Xeon).", "relaxation of the lowest candidates by B3LYP-D4 in C-PCM water, in PySCF, 5 runs (28 atoms): 457 to 890 s each on 16 vCPUs (AMD EPYC, Intel Xeon).", "vibrations by B3LYP-D4 in C-PCM water, in PySCF, 11 runs (28 atoms): 512 to 972 s each on 32 vCPUs (AMD EPYC, Intel Xeon).", "def2-TZVPD single points in PySCF, in four functionals in SMD water, and in ωB97M-V also in C-PCM and a vacuum, 11 runs (28 atoms): 505 to 976 s each on 8 vCPUs (AMD EPYC, Intel Xeon).", "search by a learned potential (OrbMol-v2) plus a model of solvation, 3 runs (11 to 17 atoms): 52 to 428 s each on 16 vCPUs (AMD EPYC, Intel Xeon).", "relaxation of the lowest candidates by B3LYP-D4 in C-PCM water, in PySCF, 5 runs (6 to 17 atoms): 17 to 276 s each on 4 vCPUs (AMD EPYC).", "vibrations by B3LYP-D4 in C-PCM water, in PySCF, 3 runs (6 to 11 atoms): 21 to 135 s each on 4 vCPUs (AMD EPYC).", "vibrations by B3LYP-D4 in C-PCM water, in PySCF, 2 runs (13 to 17 atoms): 126 to 212 s each on 16 vCPUs (AMD EPYC).", "search by a learned potential (OrbMol-v2) plus a model of solvation, 2 runs (6 to 8 atoms): 18 to 161 s each on 4 vCPUs (AMD EPYC).", "def2-TZVPD single points in PySCF, in four functionals in SMD water, and in ωB97M-V also in C-PCM and a vacuum, 5 runs (6 to 17 atoms): 39 to 331 s each on 4 vCPUs (AMD EPYC, Intel Xeon)."]}